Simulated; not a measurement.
{"formula": "Hf3Ni3PdAs4", "space_group": "Pm", "property": "electric field gradients and quadrupole couplings", "method": {"name": "r²SCAN", "program": "our DFT code", "known_error": "In our tests on 74 crystals, 83 quadrupole couplings of various elements lay typically 10% from the measured ones, and within 25% four times in five, though small ones can be far off."}, "notes": ["The gradients are for atoms at rest. Vzz is the tensor's principal value of largest size. A coupling is the size of eQVzz/h, for the isotope's tabulated quadrupole moment Q (Stone, IAEA, INDC(NDS)-0833, 2021). A site's number counts its element's sites in the structure's order.", "Spin–orbit coupling is left out, which can move the gradients at and beside Hf. In our tests it moved some heavy elements' by next to nothing, and Bi's in Bi₂Se₃ by over half."], "caution": "Some of these results are doubtful; see the notes after them.", "structure": {"cell": {"a": 6.403, "b": 3.806, "c": 7.391, "beta": 91.01}, "sites": [["Hf", "1a", 0, 0, 0], ["Hf", "1a", 0.4998, 0, 0.134], ["Hf", "1b", 0.5618, 0.5, 0.5035], ["Ni", "1a", 0.8818, 0, 0.375], ["Ni", "1b", 0.1751, 0.5, 0.2606], ["Ni", "1b", 0.6754, 0.5, 0.8799], ["Pd", "1a", 0.407, 0, 0.7524], ["As", "1a", 0.2567, 0, 0.4352], ["As", "1a", 0.8076, 0, 0.6883], ["As", "1b", 0.2801, 0.5, 0.9458], ["As", "1b", 0.7963, 0.5, 0.196]], "relaxed_in": "r²SCAN", "starting_structure": "a calculated one from the Open Quantum Materials Database"}, "values": {"sites": {"Hf1": {"Vzz_1e21_V_per_m2": -6.4, "asymmetry": 0.49, "isotope": "177Hf", "quadrupole_coupling_size_MHz": 521, "highest_NQR_line_MHz": 109}, "Hf2": {"Vzz_1e21_V_per_m2": -8.41, "asymmetry": 0.54, "isotope": "177Hf", "quadrupole_coupling_size_MHz": 685, "highest_NQR_line_MHz": 142}, "Hf3": {"Vzz_1e21_V_per_m2": 12.8, "asymmetry": 0.96, "isotope": "177Hf", "quadrupole_coupling_size_MHz": 1041, "highest_NQR_line_MHz": 201}, "Ni1": {"Vzz_1e21_V_per_m2": -1.38, "asymmetry": 0.3, "isotope": "61Ni", "quadrupole_coupling_size_MHz": 5.39, "highest_NQR_line_MHz": 2.74}, "Ni2": {"Vzz_1e21_V_per_m2": 1.51, "asymmetry": 0.16, "isotope": "61Ni", "quadrupole_coupling_size_MHz": 5.93, "highest_NQR_line_MHz": 2.98}, "Ni3": {"Vzz_1e21_V_per_m2": 4.41, "asymmetry": 0.61, "isotope": "61Ni", "quadrupole_coupling_size_MHz": 17.3, "highest_NQR_line_MHz": 9.15}, "Pd": {"Vzz_1e21_V_per_m2": null}, "As1": {"Vzz_1e21_V_per_m2": -2.24, "asymmetry": 0.41, "Vzz_axis": "along b", "isotope": "75As", "quadrupole_coupling_size_MHz": 16.9, "highest_NQR_line_MHz": 8.67}, "As2": {"Vzz_1e21_V_per_m2": -14.6, "asymmetry": 0.99, "isotope": "75As", "quadrupole_coupling_size_MHz": 110, "highest_NQR_line_MHz": 63.5}, "As3": {"Vzz_1e21_V_per_m2": 12.8, "asymmetry": 0.29, "Vzz_axis": "towards a neighbouring Ni", "isotope": "75As", "quadrupole_coupling_size_MHz": 95.9, "highest_NQR_line_MHz": 48.6}, "As4": {"Vzz_1e21_V_per_m2": 4.99, "asymmetry": 0.22, "Vzz_axis": "towards a neighbouring Ni", "isotope": "75As", "quadrupole_coupling_size_MHz": 37.5, "highest_NQR_line_MHz": 18.9}}}, "ground_state": {"method": "r²SCAN", "program": "our DFT code", "energy_above_hull_meV_per_atom": 30, "magnetic_order": "none"}, "notes_on_the_results": {"notes": ["In 10²¹ V/m², Vzz comes out as −3.81 (asymmetry 0.28) at Pd. That isn't given as a value, since it's what is left of large parts that cancel, on which our codes have disagreed.", "By Löwdin's projections, As2's p orbital along the axis of Vzz holds 1.36 electrons, and the two across it 1.23 each on average; As3's p orbital along the axis of Vzz holds 1.21 electrons, and the two across it 1.32 each on average; As4's p orbital along the axis of Vzz holds 1.30 electrons, and the two across it 1.31 each on average. These counts move charge from anions to cations, so they compare only between sites with like neighbours, and to about 0.03 electron. In our tests an imbalance of under 0.2 electron followed the gradient poorly.", "The gradient at Ni1, Ni2 and Ni3 is less sure than the known error says. In our repeats of gradients over 0.3 × 10²¹ V/m² that passed our other checks, our DFT code's and VASP's sizes differed by over a quarter at 17 of 48 sites of Ni and 12 of 44 of Ir, against 4% of all others.", "At Hf1, Hf2, Hf3, Ni1, Ni2 and Ni3, a coarser mesh of k-points may change the gradient by up to a quarter, or by 0.04 × 10²¹ V/m² where it is small.", "Where the asymmetry is near 1, Vzz's sign and axis say little."]}, "run_times": {"this_property": ["Our DFT code, r²SCAN single point with electric field gradients, 2 runs (11 atoms): 32 s (1,008 k-points) and 42 s (480 k-points) on 16 vCPUs.", "Our DFT code, r²SCAN single point (11 atoms, 480 k-points): 22 s on 16 vCPUs (AMD EPYC).", "Together these used 26 vCPU-minutes."]}}